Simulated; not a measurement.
{"formula": "C12H12CuN2O7S", "space_group": "P-1", "property": "orbital make-up of the electronic states", "method": {"name": "r²SCAN+rVV10, with Löwdin's projections of the states", "program": "our DFT code", "known_error": "In our tests on 61 crystals, our DFT code and VASP agreed within 0.05 eV on a centre and 1 point on a share nine times in ten, but another choice of orbitals often changes a share by 10 to 60% of itself, and typically moves a centre by 0.1 eV, or by 0.3 for an early metal's d and 0.7 for a metal's p."}, "notes": ["Our DFT code projects the states on free atoms' orbitals, made orthogonal by Löwdin's method, and our own script averages over energy, so counts and shares are approximate.", "A shell's centre is the mean energy of the middle 80% of its filled states, over all its element's atoms, and its marks are the means around their 10% and 90% points. Its count includes its share of the bonds, so a formally empty shell has one too.", "Energies are from the valence-band top, and states are counted down to −12 eV. A shell may have gaps between its marks, so its centre is a mean and needn't be a level. Weight in a distant band can pull a mark far out, and the centre too.", "The shares of the highest filled and the lowest empty state are means over any states that are degenerate with them. Those within 0.3 eV can differ, since a flatter band nearby can outweigh that state.", "The rest of the states lies in shells that aren't named, such as most elements' outer s, or in no orbital, as between the atoms. Most metals' empty p shells aren't projected on, so their neighbours' counts and shares take in part of that weight.", "The remaining notes are on the crystal's structure and ground state.", "r²SCAN binds monovalent Cu in oxides too weakly against divalent Cu and the metal, by about 0.1 eV for each Cu atom in our test against measurement. So it makes Cu₂O unstable against CuO and Cu, though the real one is stable.", "Without a U, the gap in r²SCAN+rVV10 of a compound with moments on an open d shell can be several times too narrow.", "r²SCAN+rVV10 can choose the wrong magnetic order, or give one to a crystal that really has none."], "caution": "Some of these results are doubtful; see the notes after them.", "values": {"filled_shells": {"N 2p": {"electrons_per_atom": 3.7, "centre_eV": -6.18, "lower_mark_eV": -10.4, "upper_mark_eV": -1.4}, "H 1s": {"electrons_per_atom": 0.6, "centre_eV": -6.82, "lower_mark_eV": -10.3, "upper_mark_eV": -4.0}, "Cu 3d": {"electrons_per_atom": 9.2, "centre_eV": -2.02, "lower_mark_eV": -4.7, "upper_mark_eV": -0.6}, "C 2p": {"electrons_per_atom": 2.6, "centre_eV": -5.32, "lower_mark_eV": -9.9, "upper_mark_eV": -1.3}, "O 2p": {"electrons_per_atom": 4.8, "centre_eV": -4.1, "lower_mark_eV": -8.1, "upper_mark_eV": -1.3}, "S 3p": {"electrons_per_atom": 1.5, "centre_eV": -7.21, "lower_mark_eV": -10.5, "upper_mark_eV": -4.7}}, "shares_within_0.3_eV_of_the_valence_band_top_percent": {"C 2p": 53, "O 2p": 36, "Cu 3d": 9, "N 2p": 1, "the rest": 2}, "shares_within_0.3_eV_of_the_conduction_band_bottom_percent": {"Cu 3d": 63, "O 2p": 29, "C 2p": 3, "the rest": 5}, "shares_of_the_highest_filled_state_percent": {"C 2p": 48, "O 2p": 37, "Cu 3d": 13, "the rest": 2}, "shares_of_the_lowest_empty_state_percent": {"Cu 3d": 64, "O 2p": 28, "C 2p": 2, "the rest": 5}}, "structure": {"cell": {"a": 7.649, "b": 7.968, "c": 11.909, "alpha": 84.67, "beta": 78.33, "gamma": 68.58}, "sites": [["N", "2i", 0.006, 0.2103, 0.0274], ["N", "2i", 0.1712, 0.0642, 0.172], ["H", "2i", 0.031, 0.8207, 0.501], ["H", "2i", 0.0519, 0.0474, 0.2195], ["H", "2i", 0.109, 0.8266, 0.9309], ["H", "2i", 0.086, 0.3094, 0.4942], ["H", "2i", 0.1467, 0.6685, 0.1003], ["H", "2i", 0.0939, 0.6801, 0.3113], ["H", "2i", 0.118, 0.4265, 0.7855], ["H", "2i", 0.2841, 0.0419, 0.2114], ["H", "2i", 0.2312, 0.642, 0.6539], ["H", "2i", 0.2603, 0.369, 0.24], ["H", "2i", 0.4183, 0.3452, 0.8666], ["H", "2i", 0.4478, 0.1724, 0.0495], ["Cu", "2i", 0.3167, 0.0152, 0.4662], ["C", "2i", 0.0119, 0.6968, 0.073], ["C", "2i", 0.1326, 0.3546, 0.8667], ["C", "2i", 0.1655, 0.1602, 0.0738], ["C", "2i", 0.2434, 0.6086, 0.3154], ["C", "2i", 0.3004, 0.3071, 0.9127], ["C", "2i", 0.3182, 0.2115, 0.0144], ["C", "2i", 0.3339, 0.6952, 0.3706], ["C", "2i", 0.3364, 0.4362, 0.2758], ["C", "2i", 0.3545, 0.3225, 0.5698], ["C", "2i", 0.3778, 0.571, 0.665], ["C", "2i", 0.47, 0.3952, 0.6236], ["C", "2i", 0.4726, 0.6554, 0.7132], ["O", "2i", 0.0785, 0.2088, 0.4543], ["O", "2i", 0.1833, 0.4101, 0.5707], ["O", "2i", 0.2008, 0.9634, 0.6941], ["O", "2i", 0.225, 0.8516, 0.416], ["O", "2i", 0.2947, 0.8784, 0.881], ["O", "2i", 0.4376, 0.1657, 0.5206], ["O", "2i", 0.4922, 0.0374, 0.2726], ["S", "2i", 0.3599, 0.8818, 0.7557]], "relaxed_in": "r²SCAN+rVV10", "starting_structure": "a measured one from the Crystallography Open Database"}, "ground_state": {"method": "r²SCAN+rVV10", "program": "our DFT code", "energy_above_hull_meV_per_atom": 204, "magnetic_order": "antiferromagnetic"}, "notes_on_the_results": {"notes": ["What a shell has below the lowest energy that is counted, as in the 2s bands of N, O and F, is left out, so its count can be short. That limit may run through a band here, so the marks and centres of N 2p, H 1s and S 3p may depend on it."]}, "run_times": {"this_property": ["Our DFT code, r²SCAN+rVV10 single point with density of states (70 atoms, 48 k-points, 320-point k-mesh for the density of states, spin-polarised): 15 min on 16 vCPUs (AMD EPYC)."]}}